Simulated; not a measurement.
{"series": "Substitutional Mn at the 30° Shockley partial in diamond-cubic elements", "what_changes": "the host", "about": "These values are gathered from the members' own records, and the series may have further members that aren't given here. A pair of members is compared in the methods that have both. The methods disagree on it if two put it in opposite orders, each by more than any stated margin, and it's otherwise too close to tell if one is within that margin. Signs are counted likewise. A percentage is null where the mean size is within the margin. Agreement between methods doesn't show that they're right.", "quantities": [{"quantity": "the binding energy at the best place found, with the Fermi level at mid-gap unless a note says otherwise, in eV (positive for attraction)", "methods_and_checks": ["Plane-wave PAW DFT, on periodic arrays of dislocations 1 to 4 nm apart. r²SCAN relaxed the structures, and the other methods are single points. This kind of calculation missed its small check against measurements. In Si, r²SCAN binds neutral O 44% and neutral B 90% more strongly than measured, and neutral Au 53% more weakly, though measurements average over sites. A weaker check of sites, mostly against images of nitride alloys, passed with 9 of 10: in eight cases in GaN, AlN and diamond (four from one experiment) r²SCAN puts the solute on the observed side of the core, as its size alone would, and in GaN it picks the dislocation that gathers more Al, but not the one that gathers more Mg. Binding energies in other hosts, and the charge levels, are unchecked."], "members": [{"member": "Si", "note": "Its charge is −1 at the core and 0 in the perfect crystal.", "r²SCAN": 0.94, "HSE06": 1.12, "dielectric-dependent r²SCAN hybrid": 1.05}, {"member": "Ge", "note": "Its charge is −1 at the core and −2 in the perfect crystal. Its record lists doubts.", "r²SCAN": 1.03, "HSE06": 0.96, "dielectric-dependent r²SCAN hybrid": 1.01}], "agreement": {"margin": 0.03, "all methods": {"on_each_member's_sign": {"agree": 2, "disagree": 0}, "on_each_pair's_order": {"agree": 0, "disagree": 1}}, "HSE06 against r²SCAN": {"on_each_member's_sign": {"agree": 2, "disagree": 0}, "on_each_pair's_order": {"agree": 0, "disagree": 1}, "mean_difference": 0.055, "mean_absolute_difference_as_percent_of_the_mean_size": 12.7, "mean_absolute_difference_in_changes_between_members_as_percent_of_their_mean_size": 277.8}, "dielectric-dependent r²SCAN hybrid against r²SCAN": {"on_each_member's_sign": {"agree": 2, "disagree": 0}, "on_each_pair's_order": {"agree": 0, "disagree": 1}, "mean_difference": 0.045, "mean_absolute_difference_as_percent_of_the_mean_size": 6.6, "mean_absolute_difference_in_changes_between_members_as_percent_of_their_mean_size": 144.4}}}]}